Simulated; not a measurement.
{"formula": "Ho5Tl3", "space_group": "I4/mcm", "property": "orbital make-up of the electronic states", "method": {"name": "r²SCAN, with Löwdin's projections of the states", "program": "our DFT code", "known_error": "In our tests on 61 crystals, our DFT code and VASP agreed within 0.05 eV on a centre and 1 point on a share nine times in ten, but another choice of orbitals often changes a share by 10 to 60% of itself, and typically moves a centre by 0.1 eV, or by 0.3 for an early metal's d and 0.7 for a metal's p."}, "notes": ["Our DFT code projects the states on free atoms' orbitals, made orthogonal by Löwdin's method, and our own script averages over energy, so counts and shares are approximate.", "A shell's centre is the mean energy of the middle 80% of its filled states, over all its element's atoms, and its marks are the means around their 10% and 90% points. Its count includes its share of the bonds, so a formally empty shell has one too.", "Energies are from the Fermi level, and states are counted down to −17 eV. A shell may have gaps between its marks, so its centre is a mean and needn't be a level. Weight in a distant band can pull a mark far out, and the centre too.", "Densities of states are of both spins, and are converged to about 5%, except beside narrow peaks and in dips. Those at the Fermi level are averaged over about 0.1 eV, so beside a steep edge they take in its tail.", "The rest of the states lies in shells that aren't named, such as most elements' outer s, or in no orbital, as between the atoms. Most metals' empty p shells aren't projected on, so their neighbours' counts and shares take in part of that weight.", "The d shell of Ho is wide enough to take in part of the neighbours' states, so its weight in the filled states and at the Fermi level can be too high.", "These states are calculated without spin–orbit coupling, which would split Tl 6p.", "The remaining notes are on the crystal's structure and ground state.", "Ho is calculated as trivalent, with its 4f electrons held in the core, so their moment and levels are left out. Its PAW file is pslibrary's, regenerated with an added f projector that was set by agreement with VASP.", "The ground state's values with spin–orbit coupling are our DFT code's without it, plus the changes that VASP finds in r²SCAN, since our DFT code can't add it with our PAW files that hold 4f electrons in the core."], "structure": {"cell": {"a": 7.97, "c": 14.207}, "sites": [["Ho", "4c", 0, 0, 0], ["Ho", "16l", 0.1609, 0.6609, 0.1509], ["Tl", "4a", 0, 0, 0.25], ["Tl", "8h", 0.3651, 0.8651, 0]], "relaxed_in": "r²SCAN", "starting_structure": "a calculated one from the Materials Project"}, "values": {"filled_shells": {"Ho 5d": {"electrons_per_atom": 1.9, "centre_eV": -1.64, "lower_mark_eV": -6.2, "upper_mark_eV": -0.3}, "Tl 6s": {"electrons_per_atom": 1.3, "centre_eV": -7.05, "lower_mark_eV": -8.3, "upper_mark_eV": -4.8}, "Tl 6p": {"electrons_per_atom": 2.6, "centre_eV": -1.74, "lower_mark_eV": -4.1, "upper_mark_eV": -0.5}}, "states_at_the_fermi_level_per_eV_per_atom": 0.48, "mean_states_per_eV_per_atom_in_ranges_from_the_fermi_level": {"−1.5 to 0 eV": 0.86, "−0.3 to 0 eV": 0.57, "0 to 0.3 eV": 0.8, "0 to 1.5 eV": 0.94}, "shares_at_the_fermi_level_percent": {"Ho 5d": 76, "Tl 6p": 15, "Tl 6s": 1, "the rest": 7}, "states_at_the_fermi_level_per_eV_per_atom_of_its_element": {"Ho 5d": 0.59, "Tl 6s": 0.012, "Tl 6p": 0.2}}, "ground_state": {"method": "r²SCAN", "program": "our DFT code", "energy_above_hull_meV_per_atom": 30, "magnetic_order_without_4f_moments": "none"}, "notes_on_the_results": {"notes": ["Within 1.5 eV of the Fermi level the density of states, per eV and atom and averaged over about 0.1 eV, is highest (1.36) at +0.45 eV. It stays above half of that from +0.08 to +1.33 eV. Within 1.5 eV of the Fermi level it is lowest (0.34) at the upper end of that range.", "The remaining notes are on the crystal's structure and ground state.", "Another structure of this formula, one from the Materials Project in space group P6_3/mcm, lies 18 meV per atom below the crystal.", "Its lanthanide's own metal may have a lower magnetic order or stacking than we have counted, which could raise the energy above the hull slightly.", "In r²SCAN the crystal came out without moments, but a metal with much Ho can have a lower state with weak 5d moments, as the element has. Its formation energy, and any height above the hull, would then be slightly too high."]}, "run_times": {"this_property": ["Our DFT code, r²SCAN single point with density of states (16 atoms, 5×5×5 k-mesh, 10×10×10 k-mesh for the density of states): 58 s on 16 vCPUs (AMD EPYC)."]}}